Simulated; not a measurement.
{"formula": "Ac2PH2Br", "space_group": "P-3m1", "property": "refractive index and optical absorption", "method": {"name": "r²SCAN by independent particles, moved to HSE06's gap, without excitons, local fields, phonons or spin–orbit coupling", "program": "dft", "known_error": "In our tests on 54 crystals with direct gaps over 1.2 eV, it missed the refractive index measured below the gap by 3% on average, while Abbe numbers were about a quarter too high, and absorption near the edge was often only half the measured."}, "notes": ["The onsets share the error of HSE06's gap. In our tests on 150 semiconductors to which it gave 1 to 4 eV, HSE06 missed the measured gap by 0.3 eV on average, and was up to about 1 eV too narrow in ionic ones.", "The remaining notes are on the crystal's structure and ground state.", "The gap in r²SCAN is typically 20 to 30% too narrow, by our tests."], "structure": {"cell": {"a": 4.297, "c": 8.459}, "sites": [["Ac", "2d", "1/3", "2/3", 0.2192], ["P", "1a", 0, 0, 0], ["H", "2d", "1/3", "2/3", 0.7427], ["Br", "1b", 0, 0, 0.5]], "relaxed_in": "r²SCAN", "starting_structure": "a calculated one from the Alexandria database"}, "values": {"refractive_index_at_long_wavelengths": 2.56, "electronic_permittivity": 6.54, "refractive_index_at_589_nm": 2.81, "refractive_index_at_589_nm_by_polarisation": {"across c": 2.84, "along c": 2.75}, "birefringence_at_long_wavelengths": 0.068, "birefringence_at_589_nm": 0.087, "abbe_number": null, "onset_of_direct_absorption_at_1_per_μm_eV": 2.68, "onset_above_band_gap_eV": 0.4, "onset_of_direct_absorption_at_10_per_μm_eV": 2.9, "direct_absorption_at_589_nm_per_μm": 0, "efficiency_of_an_ideal_solar_cell_0.5_μm_thick_by_direct_absorption_percent": 9.5}, "ground_state": {"method": "r²SCAN", "program": "dft", "energy_above_hull_meV_per_atom": 0, "magnetic_order": "none"}, "notes_on_the_results": {"notes": ["Every transition is moved up by 0.32 eV, which makes the least direct gap 2.28 eV, as in HSE06. That is also its band gap.", "The transition across r²SCAN's least direct gap, at Γ, is weak: its Kane energy 2|p|²/m is 0.42 eV, as a mean over polarisations (0.00 across c and 1.2 along c). The first transition at that point whose mean Kane energy is 1 eV or more lies 0.46 eV higher.", "Direct absorption that is under 1 per μm, but can still matter in a thick piece, begins at the least direct gap of 2.28 eV.", "Some polarisation reaches 1 per μm at 2.56 eV, and at 2.74 eV all of them do, a spread of 0.18 eV. By axis, it is first reached at 2.74 eV across c and 2.56 eV along c.", "Up to 9 eV, the mean ε₂, smoothed by 0.1 eV, has peaks of 6.2 at 3.4 eV and 11 at 5.4 eV.", "The mean index rises by 0.2934 from 656 to 486 nm, for an Abbe number of 6.2, which doesn't count, since the crystal absorbs at or near those wavelengths.", "Sunlight (AM1.5G) offers 9.3 mA/cm² above the band gap of 2.28 eV, of which a film 500 nm thick on a mirror, with no reflection at its front, absorbs 5.2. With only the radiative loss of a perfect absorber with that gap, a film's efficiency would be 9.5%."]}, "run_times": {"this_property": ["HSE06 single point with band energies (6 atoms, 81 k-points, bands at 5 k-points): 23 s on 16 vCPUs (Intel Xeon).", "r²SCAN single point with independent-particle optics, 2 runs (6 atoms, 196 k-points): 20 s (1 k-point for the optics, 35 empty bands) and 8.7 min (50 empty bands, k·p interpolation between the k-points) on 4 vCPUs (Intel Xeon).", "Together these used 42 vCPU-minutes."]}}